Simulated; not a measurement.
{"formula": "BaCuF4", "space_group": "Cmc2_1", "property": "band gap", "method": {"name": "HSE06, without phonons or spin–orbit coupling", "program": "dft", "known_error": "In our tests on 44 magnetic insulators of 3d metals, HSE06 missed the measured gap, mostly an edge of absorption, by 0.7 eV on average, and was usually too wide."}, "notes": ["Whether the gap is direct is judged in the zone of the magnetic cell, which is twice as large as the crystal's primitive cell and folds its bands.", "Excitations within a partly filled d shell can absorb light far below this gap.", "The remaining notes are on the crystal's structure and ground state.", "r²SCAN can choose the wrong magnetic order, or give one to a crystal that really has none."], "caution": "The crystal's structure or ground state is in some doubt; see the notes after the results.", "values": {"band_gap_eV": 4.44, "gap_type": "indirect", "least_direct_gap_eV": 4.52, "sizes_of_the_largest_moments_within_atomic_spheres_μB": {"Cu": 0.81}}, "structure": {"cell": {"a": 4.537, "b": 13.866, "c": 5.481}, "sites": [["Ba", "4a", 0, 0.1339, 0], ["Cu", "4a", 0, 0.4059, 0.023], ["F", "4a", 0, 0.0715, 0.5188], ["F", "4a", 0, 0.3008, 0.2398], ["F", "4a", 0, 0.3243, 0.7488], ["F", "4a", 0, 0.4813, 0.3206]], "relaxed_in": "r²SCAN", "starting_structure": "a measured one from the Crystallography Open Database"}, "ground_state": {"method": "r²SCAN", "program": "dft", "energy_above_hull_meV_per_atom": 0, "band_gap_eV": 1.2, "magnetic_order": "antiferromagnetic"}, "notes_on_the_results": {"notes": ["The remaining notes are on the crystal's structure and ground state.", "Learned potentials relaxed some other structures of this formula and put them higher, and DFT didn't calculate them, so one may still be lower."]}, "run_times": {"this_property": ["HSE06 single point with band energies (24 atoms, 24 k-points, bands at 3 k-points, spin-polarised): 9.3 min on 16 vCPUs (AMD EPYC)."]}}